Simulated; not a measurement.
{"formula": "K3VO2(SO4)2", "space_group": "P2_1", "property": "large polarons", "method": {"name": "r²SCAN, by Fröhlich's model and Feynman's solution of it, from the band masses, the Born charges and the vibrations at Γ", "program": "dft", "known_error": "In our tests on six simple semiconductors and halides, the electrons' coupling lay within 20% of the value that follows from measurements in five (listed by Devreese, arXiv:cond-mat/0004497) and was half of it in CuCl (whose measured phonon we took from memory), and holes, edges of d or f bands and compounds of Pb, Bi or Po weren't tested."}, "notes": ["Here k is in the reciprocal vectors of the cell that is given.", "The remaining notes are on the crystal's structure and ground state.", "In a chromate or an alkali metal's vanadate, the gap in r²SCAN can be too wide, as four were by 15 to 23% in our tests."], "structure": {"cell": {"a": 7.369, "b": 7.23, "c": 10.007, "beta": 104.27}, "sites": [["K", "2a", 0.0128, 0, 0.2333], ["K", "2a", 0.2856, 0.5651, 0.4508], ["K", "2a", 0.4157, 0.2628, 0.0901], ["V", "2a", 0.2497, -0.0112, 0.6462], ["S", "2a", 0.0525, 0.9662, 0.8452], ["S", "2a", 0.4642, 0.2995, 0.7537], ["O", "2a", 0.0572, 0.1334, 0.7586], ["O", "2a", 0.0788, 0.9517, 0.5121], ["O", "2a", 0.1198, 0.0033, 0.9912], ["O", "2a", 0.1294, 0.3751, 0.1923], ["O", "2a", 0.1938, 0.8403, 0.7964], ["O", "2a", 0.3268, 0.2379, 0.6162], ["O", "2a", 0.3611, 0.8499, 0.2794], ["O", "2a", 0.3783, 0.4535, 0.81], ["O", "2a", 0.4224, 0.8598, 0.6267], ["O", "2a", 0.4768, 0.1321, 0.8406]], "relaxed_in": "r²SCAN", "starting_structure": "a calculated one from the Materials Project"}, "values": {"electron_frohlich_coupling": null, "electron_polaron_binding_meV": null, "electron_polaron_mass_m_e": null, "hole_frohlich_coupling": null, "hole_polaron_binding_meV": null, "hole_polaron_mass_m_e": null, "mean_longitudinal_polar_phonon_meV": 34}, "ground_state": {"method": "r²SCAN", "program": "dft", "energy_above_hull_meV_per_atom": 7, "magnetic_order": "none"}, "notes_on_the_results": {"notes": ["ε∞ is 2.34 and ε₀ is 5.65, and 1/ε∞ − 1/ε₀, as a mean over directions, is 0.250. The longitudinal polar modes that screen most lie between 14 and 148 meV. One mean stands for them only roughly.", "Electrons, at the zone-boundary point k = (0, 0.5, 0.5): their bands are flat in some direction, so they have no mass, and the model doesn't apply.", "Holes, at the zone-boundary point k = (0.5, 0, −0.5): their bands are flat in some direction, so they have no mass, and the model doesn't apply."]}, "run_times": {"this_property": ["r²SCAN DFPT Γ-point phonons, permittivity and Born charges with their ground state (32 atoms, 24 k-points, further k-points of its own for the field's response): 2.2 min on 16 vCPUs (AMD EPYC).", "r²SCAN single point with band energies, 4 runs (32 atoms, 24 k-points): from 8 s (bands at 5 k-points) to 36 s (bands at 105 k-points) on 16 vCPUs (AMD EPYC), summing to 84 s.", "Together these used 57 vCPU-minutes."]}}